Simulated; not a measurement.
{"formula": "KBaGdWO6", "space_group": "F-43m", "property": "effective masses", "method": {"name": "r²SCAN without spin–orbit coupling or phonons, as the bare bands' conductivity masses, averaged over each edge's carriers at 300 K", "program": "The DFT code and BoltzTraP2 26.3.1", "known_error": "We have no test on magnets or on bands as narrow as its holes', whose masses depend strongly on the functional, and whose real carriers often hop as small polarons."}, "notes": ["The distance to the next band is the least at one k-point, among the states within 0.1 eV of the edge.", "A density-of-states mass is that of one band with both spins which would hold as many carriers.", "Spin–orbit coupling on its heavy atoms can change the masses markedly.", "The moments are held in their order, which a real crystal may have lost at 300 K. Another order, even of nearly the same energy, can halve or double a heavy mass.", "The remaining notes are on the crystal's structure and ground state.", "The gap in r²SCAN is typically 20 to 30% too narrow, by our tests.", "r²SCAN can choose the wrong magnetic order, or give one to a crystal that really has none."], "caution": "The crystal's structure or ground state is in some doubt; see the notes after the results.", "values": {"electron_mass_mₑ": 0.62, "electron_density_of_states_mass_mₑ": 1.6, "effective_density_of_conduction_states_at_300_K_per_cm3": 5.2e+19, "conduction_bottom_at": "X", "distance_to_the_next_conduction_band_of_its_spin_eV": 0.24, "distance_to_the_conduction_bottom_of_the_other_spin_eV": 0.15, "hole_mass_mₑ": 3.1, "hole_density_of_states_mass_mₑ": 9.3, "effective_density_of_valence_states_at_300_K_per_cm3": 7.1e+20, "valence_top_at": "Γ", "distance_to_the_next_valence_band_of_its_spin_eV": 0.0, "distance_to_the_valence_top_of_the_other_spin_eV": 0.01}, "structure": {"cell": {"a": 8.402}, "sites": [["K", "4a", 0, 0, 0], ["Ba", "4b", 0.5, 0.5, 0.5], ["Gd", "4c", 0.25, 0.25, 0.25], ["W", "4d", 0.75, 0.75, 0.75], ["O", "24g", 0.5209, 0.25, 0.25]], "relaxed_in": "r²SCAN", "starting_structure": "a calculated one from the Materials Project"}, "ground_state": {"method": "r²SCAN", "program": "dft", "energy_above_hull_meV_per_atom": 1, "magnetic_order": "ferromagnetic", "kind_of_order_is_decided_in_this_method": false}, "notes_on_the_results": {"notes": ["Three bands of one spin meet at the valence top, to within 5 meV.", "The remaining notes are on the crystal's structure and ground state.", "The magnetic order is undecided, since the lowest states are too close to rank with confidence.", "The gap depends on the order: in r²SCAN and on the same k-points, another state, with opposed spins and no net moment, has a gap that is 0.08 eV wider."]}, "run_times": {"this_property": ["r²SCAN single point with band energies (10 atoms, 8×8×8 k-mesh, bands at 20 k-points, spin-polarised): 43 s on 4 vCPUs (Intel Xeon).", "r²SCAN single point with band energies, 5 runs (10 atoms, 8×8×8 k-mesh, spin-polarised): from 17 s (bands at 108 k-points) to 43 s (bands at 320 k-points) on 16 vCPUs, summing to 2.2 min.", "BoltzTraP2, band interpolation and Boltzmann transport (10 atoms, 15 bands, 393 irreducible k-points): 16 s on 4 vCPUs (Intel Xeon).", "Together these used 40 vCPU-minutes."]}}